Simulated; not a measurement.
{"formula": "CuCrTaO6", "space_group": "P4_2nm", "property": "electric field gradients and quadrupole couplings", "method": {"name": "r²SCAN+U (U = 3 eV on Cu and 1 eV on Cr)", "program": "dft", "known_error": "In our tests on 74 crystals, none a known magnet or with a U, 83 quadrupole couplings lay typically 10% from the measured ones, but small ones can be far off, and in four salts with nearly degenerate d orbitals Fe's Mössbauer splittings were mostly 1.6 to 3 times too large."}, "notes": ["The gradients are for atoms at rest. Vzz is the tensor's principal value of largest size. A coupling is the size of eQVzz/h, for the isotope's tabulated quadrupole moment Q (Stone, IAEA, INDC(NDS)-0833, 2021). A site's number counts its element's sites in the structure's order.", "Spin–orbit coupling is left out, which can move the gradients at and beside Ta. In our tests it moved some heavy elements' by next to nothing, and Bi's in Bi₂Se₃ by over half.", "The gradients are those of the magnetic state, whose order, uneven filling of the orbitals or slight distortion can give a site a gradient or an asymmetry that the structure's symmetry forbids. Where it makes a site's atoms differ, the largest is given. An NQR line leaves out the hyperfine field of that order, which would split it.", "The remaining notes are on the crystal's structure and ground state.", "In our tests on ten oxides and oxychlorides of divalent Cu, the gap in r²SCAN with a U missed measured ones by 0.4 eV on average, and was from 1.0 too narrow to 0.4 too wide.", "r²SCAN+U can choose the wrong magnetic order, or give one to a crystal that really has none."], "caution": "Some of these results are doubtful; see the notes after them.", "values": {"sites": {"Cu": {"Vzz_1e21_V_per_m2": -0.21, "asymmetry": 0.89, "Vzz_axis": "at right angles to c (towards a neighbouring O)", "isotope": "63Cu", "quadrupole_coupling_size_MHz": 1.1, "highest_NQR_line_MHz": 0.62}, "Cr": {"Vzz_1e21_V_per_m2": -7.07, "asymmetry": 0.53, "isotope": "53Cr", "quadrupole_coupling_size_MHz": 25.6, "highest_NQR_line_MHz": 13.4}, "Ta": {"Vzz_1e21_V_per_m2": 14.2, "asymmetry": 0.15, "isotope": "181Ta", "quadrupole_coupling_size_MHz": 1087, "highest_NQR_line_MHz": 232}, "O1": {"Vzz_1e21_V_per_m2": 6.71, "asymmetry": 0.6, "isotope": "17O", "quadrupole_coupling_size_MHz": 4.15, "highest_NQR_line_MHz": 1.17}, "O2": {"Vzz_1e21_V_per_m2": -6.14, "asymmetry": 0.61, "isotope": "17O", "quadrupole_coupling_size_MHz": 3.8, "highest_NQR_line_MHz": 1.07}, "O3": {"Vzz_1e21_V_per_m2": 5.78, "asymmetry": 0.45, "isotope": "17O", "quadrupole_coupling_size_MHz": 3.58, "highest_NQR_line_MHz": 1.03}}}, "structure": {"cell": {"a": 4.55, "c": 8.963}, "sites": [["Cu", "2a", 0, 0, 0], ["Cr", "2a", 0, 0, 0.3343], ["Ta", "2a", 0, 0, 0.6633], ["O", "4c", 0.1958, 0.1958, 0.4974], ["O", "4c", 0.1946, 0.1946, 0.1747], ["O", "4c", 0.2098, 0.2098, 0.8293]], "relaxed_in": "r²SCAN+U (U = 3 eV on Cu and 1 eV on Cr)", "starting_structure": "a calculated one from the Alexandria database"}, "ground_state": {"method": "r²SCAN+U", "program": "dft", "energy_above_hull_meV_per_atom": 116, "magnetic_order": "ferrimagnetic"}, "notes_on_the_results": {"notes": ["By Löwdin's projections, Cu's d orbitals hold 9.05 electrons, and dxy + dx²−y² − (dxz + dyz)/2 − dz² is +0.06, with z along the axis of Vzz. These counts move charge from anions to cations, so they compare only between sites with like neighbours, and to about 0.03 electron. A positive imbalance makes Vzz more positive, but uneven p orbitals, which aren't counted, often outweigh it.", "Where the asymmetry is near 1, Vzz's sign and axis say little.", "The remaining notes are on the crystal's structure and ground state.", "The electrons with a U may settle in several states, and this is the lowest that a search found in this cell."]}, "run_times": {"this_property": ["r²SCAN+U single point with electric field gradients (18 atoms, 192 k-points, spin-polarised): 65 s on 4 vCPUs (AMD EPYC).", "r²SCAN+U single point (18 atoms, 192 k-points, spin-polarised): 83 s on 4 vCPUs (AMD EPYC).", "Together these used 9.9 vCPU-minutes."]}}